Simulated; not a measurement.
{"film": "amorphous In–Ga–Zn oxide (In:Ga:Zn = 5:1:3)", "defect": "an oxygen vacancy", "method": "Plane-wave PAW DFT in VASP 6.6.1, with the potentials In_d, Ga_d_GW, Zn, O and H, at 450 eV, in a periodic amorphous cell of about 72 metal atoms, made self-consistent at the one k-point (¼, ¼, ¼). Each run begins with a rough one in PBEsol, which in a charged cell gives a BRMIX warning, as it starts from neutral atoms. Every run is a single point at a structure that r²SCAN relaxed in our DFT code, in a cell that a learned potential had quenched. A defect's structure is a minimum from a search about one site. It needn't be the lowest there, nor its charge the stable one. The cell has one defect for about 100 O, and a uniform background cancels any charge. Its O are matched to the perfect film's by the least movement, which also names any vacant site, and a distance from the defect is from the nearest of that site and its H. r²SCAN and LAK are meta-GGAs, and HSE06 is a screened hybrid. A hyperfine coupling, as ESR or ENDOR sees it, is between the cell's one unpaired electron and a nucleus, with the atoms at rest, scalar relativity and no spin–orbit coupling. It has an isotropic (Fermi contact) part and a dipolar one, and its principal values include both. The core's polarisation is included for O, and left out for the metals. The nuclear g-factors are 5.586 for ¹H, −0.758 for ¹⁷O, 1.231 for ¹¹⁵In, 1.344 for ⁶⁹Ga and 0.350 for ⁶⁷Zn, from PySCF's table. An atom's spin is that within its own sphere, so the atoms' spins add up to less than one, and H's small sphere holds only about 37% of a neutral H atom's. The spread is the share of the atoms over which the spin lies, by the participation ratio of their spins' sizes. The pattern's standard deviation is that in field of all the ESR lines together, resolved splittings included, from the couplings of all the cell's In, Ga and H, taken as those isotopes, over all directions, at a g of 2 and in a much greater field. It isn't one line's width, and where one nucleus gives most of it, ESR may see separate lines. In, Ga and Zn count as bonded to O within 2.65, 2.35 and 2.5 Å, and to H within 2.45, 2.2 and 2.25, and H to O within 1.3.", "film's_making": "The film is modelled by 6 cubic, periodic and stoichiometric cells of 168 atoms, with no surface and no hydrogen of their own. A learned potential cooled each from a melt, at 10 K/ps from 1,900 to 700 K, at no pressure. 2 more of this film's cells were dropped for beginning to crystallise. r²SCAN relaxed the cells to zero pressure, though a cube keeps a shear stress of about 1 GPa, and aged them: it put a vacancy (neutral, and +2) or a proton at each O, or a hydride beside each metal atom, relaxed, undid that and relaxed again, and kept any form that was over 0.04 eV lower with no O–O or metal–metal bond. A wider search can still find lower ones. A sputtered or ALD film isn't made so, and its structure may differ.", "known_errors": "Such a form is almost never the stable one, and many sites have none. Of about 2,100, 99% lay over the mean of the two neighbouring charges in HSE06, and a neutral H atom by 1.7 to 3.2 eV. In eight small radicals in r²SCAN, each element's largest principal values were on average within 3% of those of PySCF with all electrons. In another, whose spin lies in a p orbital of O, r²SCAN's isotropic part there was 50% too large, and HSE06's 4%. At a Zn with spin in its d shell, the core's term that is left out can exceed the isotropic coupling. In six defects' cells in r²SCAN, four k-points moved the largest isotropic coupling by at most 3%, though in three the gap closed, so a larger cell, which wasn't tried, might not hold the electron so. LAK's and HSE06's values are at r²SCAN's structure, and would differ at their own. No second code has repeated a film.", "lab_check": "Against the largest principal values at ten nuclei, of interstitial Zn in ZnSe, H in CaF₂, muonium in MgO and the radicals ZnH, GaO and InO, HSE06's median miss was 5%, with eight within 30%, which passes our bars of 15% and three quarters. r²SCAN's was 5%, and LAK's 6%. But the only Ga and In among them, in GaO and InO, were 46 and 68% too small in HSE06, 30 and 44% in r²SCAN, and 10 and 12% in LAK. We found no measured coupling of a vacancy, or in a film.", "series": "Hyperfine couplings: oxygen vacancies in amorphous In–Ga–Zn oxide (In:Ga:Zn = 5:1:3)", "cell": {"name": "cell 1, site 118", "atoms_with_no_defect": "In40 Ga8 Zn24 O96", "side_Å": 12.89, "film's_density_g/cm³": 6.31}, "charge": "+1", "metals_about_the_vacant_site_in_the_perfect_film": "In3Zn", "atoms_within_4_Å_of_the_defect_or_described_below,_by_their_numbers_in_this_cell,_xyz_in_Å": "the vacant site: 0.00 0.00 0.00; Zn 59: -1.44 -0.41 -0.98; In 17: -0.65 1.74 1.19; In 21: 0.93 -1.16 1.74; In 35: 1.94 -0.25 -1.52; O 98: 2.48 -0.26 0.49; O 102: 0.04 0.21 -2.55; O 109: -0.91 -2.03 1.52; O 144: 1.03 0.91 2.35; O 138: 1.17 -2.19 -1.44; O 160: -1.74 0.51 2.33; O 74: 0.65 3.04 0.02; O 100: -2.29 -2.26 -0.95; O 136: -2.84 0.39 -1.97; O 124: -2.37 2.68 0.08; In 23: -2.82 -1.18 1.94; O 80: 2.14 1.91 -2.38; Ga 40: 0.49 1.97 -3.18; In 14: -0.64 -3.37 -1.79; In 30: 3.10 1.50 1.90; Zn 49: -1.05 3.71 -0.93; In 9: -3.31 0.96 -3.94", "about_this_form": ["In r²SCAN this form's highest filled level lies over the conduction edge or within 0.6 eV of it, so in a larger cell the band may take its electrons."], "electrons": "one more than O²⁻, OH⁻, H⁻ and H₂ need", "spin's_spread": {"r²SCAN": 0.081, "LAK": 0.07, "HSE06": 0.065}, "atom_with_the_most_spin_in_its_sphere": {"r²SCAN": "Zn 59", "LAK": "Zn 59", "HSE06": "Zn 59"}, "nuclei,_which_are_any_H_and_the_atoms_with_the_most_spin_or_contact_density": [{"nucleus": "⁶⁷Zn of atom 59", "neighbours": "O at 1.89, 2.03 and 2.24 Å; nearest metal Zn at 2.93 Å", "from_the_defect_Å": 1.79, "in_the_perfect_film": "O at 1.86, 1.86, 2.05 and 2.32 Å; nearest metal Zn at 2.84 Å", "moved_from_there_Å": 0.1, "spin_in_s,_p_and_d": {"r²SCAN": "0.084 0.050 -0.002", "LAK": "0.091 0.055 -0.003", "HSE06": "0.088 0.050 -0.001"}, "isotropic_coupling_MHz": {"r²SCAN": 386, "LAK": 401, "HSE06": 393}, "principal_values_MHz": {"r²SCAN": [377, 379, 402], "LAK": [391, 393, 419], "HSE06": [384, 386, 410]}}, {"nucleus": "¹¹⁵In of atom 17", "neighbours": "O at 2.00, 2.15, 2.19, 2.20 and 2.26 Å; nearest metal Zn at 2.92 Å", "from_the_defect_Å": 2.2, "in_the_perfect_film": "O at 2.02, 2.17, 2.17, 2.19, 2.20 and 2.28 Å; nearest metal Zn at 2.92 Å", "moved_from_there_Å": 0.08, "spin_in_s,_p_and_d": {"r²SCAN": "0.020 0.024 0.012", "LAK": "0.018 0.026 0.012", "HSE06": "0.025 0.027 0.012"}, "isotropic_coupling_MHz": {"r²SCAN": 572, "LAK": 503, "HSE06": 678}, "principal_values_MHz": {"r²SCAN": [537, 542, 638], "LAK": [464, 469, 575], "HSE06": [639, 643, 753]}}, {"nucleus": "¹⁷O of atom 160", "neighbours_(and_how_many_O_each_metal_has)": "In at 2.00 Å (5 O), In at 2.04 Å (5 O), In at 2.09 Å (6 O)", "from_the_defect_Å": 2.96, "in_the_perfect_film": "In at 2.02 Å (6 O), In at 2.05 Å (5 O), In at 2.08 Å (6 O)", "moved_from_there_Å": 0.05, "spin_in_s,_p_and_d": {"r²SCAN": "0.004 0.042 0.000", "LAK": "0.004 0.044 0.000", "HSE06": "0.005 0.042 0.000"}, "isotropic_coupling_MHz": {"r²SCAN": -35.6, "LAK": -37.0, "HSE06": -39.9}, "principal_values_MHz": {"r²SCAN": [-27.2, -27.4, -52.3], "LAK": [-28.6, -28.9, -53.5], "HSE06": [-31.3, -31.4, -57.0]}}, {"nucleus": "¹⁷O of atom 109", "neighbours_(and_how_many_O_each_metal_has)": "Zn at 1.89 Å (4 O), In at 2.05 Å (5 O), In at 2.13 Å (5 O)", "from_the_defect_Å": 2.7, "in_the_perfect_film": "Zn at 1.89 Å (4 O), In at 2.13 Å (6 O), In at 2.15 Å (5 O), Zn at 2.30 Å (5 O)", "moved_from_there_Å": 0.58, "spin_in_s,_p_and_d": {"r²SCAN": "0.004 0.025 0.000", "LAK": "0.004 0.028 0.000", "HSE06": "0.004 0.022 0.000"}, "isotropic_coupling_MHz": {"r²SCAN": -33.7, "LAK": -34.5, "HSE06": -37.1}, "principal_values_MHz": {"r²SCAN": [-28.5, -28.8, -43.7], "LAK": [-29.1, -29.2, -45.1], "HSE06": [-31.8, -32.4, -47.2]}}, {"nucleus": "¹¹⁵In of atom 35", "neighbours": "O at 2.08, 2.09, 2.11, 2.22 and 2.34 Å; nearest metal Ga at 3.13 Å", "from_the_defect_Å": 2.48, "in_the_perfect_film": "O at 2.11, 2.12, 2.18, 2.23, 2.23 and 2.40 Å; nearest metal Ga at 3.14 Å", "spin_in_s,_p_and_d": {"r²SCAN": "0.004 0.000 0.001", "LAK": "0.003 0.000 0.001", "HSE06": "0.004 0.001 0.001"}, "isotropic_coupling_MHz": {"r²SCAN": 120, "LAK": 83, "HSE06": 123}, "principal_values_MHz": {"r²SCAN": [118, 118, 125], "LAK": [81, 81, 88], "HSE06": [120, 120, 129]}}, {"nucleus": "¹¹⁵In of atom 9", "neighbours": "O at 2.09, 2.10, 2.15, 2.15 and 2.27 Å; nearest metal Zn at 3.09 Å", "from_the_defect_Å": 5.23, "in_the_perfect_film": "O at 2.09, 2.12, 2.15, 2.16 and 2.27 Å; nearest metal Zn at 3.10 Å", "moved_from_there_Å": 0.08, "spin_in_s,_p_and_d": {"r²SCAN": "0.003 0.000 0.000", "LAK": "0.002 0.000 0.000", "HSE06": "0.003 0.001 0.000"}, "isotropic_coupling_MHz": {"r²SCAN": 90.1, "LAK": 69.2, "HSE06": 75.6}, "principal_values_MHz": {"r²SCAN": [88.9, 89.3, 92.1], "LAK": [67.8, 68.2, 71.5], "HSE06": [74.3, 74.6, 77.9]}}], "ESR_pattern's_standard_deviation_mT": {"whole": {"r²SCAN": 63.4, "LAK": 54.4, "HSE06": 73.2}, "without_the_nucleus_that_adds_most": {"r²SCAN": 23.5, "LAK": 16.6, "HSE06": 22.0}}, "run_times": ["r²SCAN single point with spin, and hyperfine couplings, in VASP (167 atoms): 2,180 s on 16 vCPUs (AMD EPYC).", "LAK single point with spin, and hyperfine couplings, in VASP (167 atoms): 2,354 s on 16 vCPUs (AMD EPYC).", "HSE06 single point with spin, and hyperfine couplings, in VASP (167 atoms): 3,862 s on 32 vCPUs (Intel Xeon)."]}